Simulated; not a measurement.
{"material": "amorphous SiO₂/largely crystalline HfO₂ with an oxide layer of 50% In and 50% Li, at 3.6×10¹⁴ cations/cm²", "family": "thinner and thicker dipole layers between amorphous silica and largely crystalline hafnia", "design": {"dopant": "Li", "codopant": "In", "share": 50, "cations": 4}, "added_cations_1e14_per_cm2": {"In": 1.81, "Li": 1.81}, "method": "Learned potentials made this structure. NEP89 quenched the two films, and PET-MAD relaxed them, and then, with every mass set to 25 u, melted the middle of the stack at 5000 K, held it at 3200 K for 4.5 ps, cooled it to 1400 K in 9 ps and then to 100 K, and relaxed it. r²SCAN at 500 eV (PAW, Γ point, dipole correction) then relaxed it for up to 12 steps, towards 0.12 eV/Å. Atoms tagged 0 stayed where the potentials put them, and those tagged 2 moved as one body. The undoped stacks' and crystalline oxides' values were calculated beforehand in the DFT code, with the same PAW files. A threshold shift is the vacuum step of a blank, which is the same stack with a layer of HfO₂, less this stack's. The blank's layer has as many cations as this one. What HSE06 adds to the blank is taken from a blank with eight. No cell was tested for whether bonds still join the silica to the hafnia.", "check_against_measurements": "At this dose the method failed its check. With La, Al and Y, mean shifts from the blank were 0.165 V off, where predicting no shift gives 0.166, though the three came out in the measured order. From the stack with no layer, which wasn't the check's zero, they were 0.05 V off. The measured values were interpolated or scaled from other doses, and the other elements and quantities are unchecked at this one. No measured shift was compared for In. No measured shift was compared for Li.", "limits": "There is no silicon channel, gate metal or fixed charge, and the layer was put at the interface by hand. The potentials have no explicit long-range electrostatics. PET-MAD's energies favour large dipoles more than r²SCAN's do, so it probably exaggerates differences between layers. The slab's free faces can set its gap. The melt's height is fixed by an assumed volume for each oxide, which the added thickness mostly repeats.", "note": "This is one small glass. Its step scatters from glass to glass by 0.6 to 1.2 V, depending on the layer, so only the mean of many is a prediction. A state's shares are as the DFT code divides it among the atoms, and another division would give other shares.", "zero_of_the_shifts": "The blank only adds HfO₂ to HfO₂, which should shift nothing, yet its vacuum step lies 0.21 ± 0.05 V from that of the stack with no layer, for an unknown cause. So the zero of these shifts is unsure by about that much, and those from the blank were mostly more negative than the measured ones.", "threshold_shift_of_all_cells_V": {"mean": -0.477, "standard_error": 0.083, "cells": 128, "mean_from_the_stack_with_no_layer": -0.264}, "r2SCAN": {"vacuum_step_hafnia_less_silica_eV": -2.208, "slab_gap_eV": 3.67, "highest_filled_state_shares": {"O": 0.95, "Si": 0.05, "Hf": 0.0, "Li": 0.0, "In": 0.0}, "lowest_empty_state_shares": {"O": 0.4, "Si": 0.0, "Hf": 0.59, "Li": 0.0, "In": 0.01}, "threshold_shift_V": 1.22, "largest_force_left_eV_per_angstrom": 0.101, "dopants": {"In": {"effective_coordination_number": 4.85, "oxygen_bond_angstrom": 2.119, "share_of_its_oxygens_on_Si": 0.6, "share_of_its_oxygens_on_Hf": 0.6}, "Li": {"effective_coordination_number": 2.85, "oxygen_bond_angstrom": 1.989, "share_of_its_oxygens_on_Si": 1.0, "share_of_its_oxygens_on_Hf": 0.17}}, "Si_O_Si_bridges": 39, "oxygens_on_one_Si": 18, "O_O_bonds": 0}, "structure_from_the_learned_potentials": {"cell_angstrom": [10.5, 10.5, 27.0], "elements": "O O O O O O Si O O O O Si O Si O O O O O O Si Si O O O Si O O Si Si O O Si O O O Si Si O O O Si O Si O Si O O O O O Si Si Si O O Si Si O Si O Si O Si O O O Si O O O Si O O O Hf O O O Hf Hf Hf O O O Hf Hf O O O O O O O O O O O Hf O O Hf O Hf O Hf O O Hf Hf O O Hf O O Hf Hf Hf O O O O O Hf Hf Hf O O O O O O Hf O O O Hf Hf O O Hf Hf O O O Li In O O In O Li", "tags": "10001101011011010100010001101011110100110100101110011000110110110010001012112222121121221212222111111221211221212112211222212111121221121112221211111111", "positions_angstrom": [[0.603, 5.6, 12.557], [0.661, 9.747, 8.073], [6.392, 0.08, 5.808], [7.056, 6.276, 7.698], [8.942, 1.331, 11.886], [6.536, 4.378, 9.503], [3.548, 4.322, 8.32], [2.403, 0.447, 12.297], [1.014, 5.761, 5.45], [1.712, 9.218, 10.412], [4.545, 5.127, 14.015], [2.032, 4.522, 5.749], [5.865, 5.478, 11.788], [7.78, 8.94, 9.302], [0.21, 8.219, 5.955], [8.759, 2.046, 9.365], [8.786, 9.761, 6.798], [4.032, 5.168, 9.649], [6.623, 9.384, 8.222], [3.448, 2.837, 8.967], [7.683, 5.137, 8.629], [6.007, 5.014, 13.358], [4.848, 4.446, 7.351], [6.923, 8.059, 5.873], [3.56, 4.6, 5.097], [10.156, 6.409, 9.468], [4.865, 3.146, 11.224], [0.083, 6.417, 7.862], [1.486, 10.355, 9.325], [8.781, 2.547, 7.822], [8.901, 7.987, 8.841], [2.187, 3.533, 11.876], [2.3, 9.355, 11.911], [6.618, 3.443, 13.351], [0.452, 0.403, 5.695], [10.178, 3.339, 11.292], [10.4, 6.648, 6.251], [6.131, 1.59, 6.376], [0.843, 5.255, 9.987], [9.527, 7.574, 13.386], [1.228, 3.154, 5.3], [0.931, 4.437, 11.395], [7.602, 1.926, 6.935], [0.953, 1.858, 6.261], [10.308, 7.39, 10.798], [5.069, 4.354, 5.744], [8.744, 5.628, 9.729], [7.654, 9.629, 10.663], [4.447, 2.216, 14.234], [2.431, 1.623, 6.871], [10.278, 2.245, 7.315], [4.813, 9.638, 12.902], [9.8, 1.877, 10.622], [3.51, 1.493, 8.063], [5.62, 2.829, 5.424], [5.017, 1.381, 7.529], [9.536, 8.263, 14.851], [6.057, 2.436, 14.606], [8.871, 6.285, 5.765], [5.291, 4.55, 10.549], [0.603, 1.073, 10.018], [7.275, 6.494, 6.106], [7.173, 5.797, 14.226], [0.247, 7.193, 12.324], [2.263, 4.556, 7.361], [8.531, 4.134, 7.69], [7.149, 1.182, 14.36], [10.399, 9.663, 6.628], [6.222, 5.468, 5.351], [3.064, 0.186, 8.872], [1.378, 8.286, 12.74], [7.186, 9.444, 6.687], [8.135, 9.033, 15.116], [4.042, 10.192, 21.89], [2.648, 9.543, 16.884], [9.276, 7.928, 17.873], [9.278, 2.546, 19.889], [7.538, 7.752, 21.845], [7.544, 10.195, 21.893], [5.789, 3.793, 21.473], [5.779, 2.78, 17.783], [7.541, 1.135, 20.368], [6.271, 3.659, 15.794], [7.489, 1.365, 18.151], [4.04, 2.499, 21.84], [0.718, 0.112, 16.61], [4.044, 6.38, 20.367], [9.291, 0.016, 20.079], [2.172, 6.612, 16.215], [4.039, 4.943, 21.898], [7.747, 9.151, 17.783], [2.284, 2.539, 19.888], [0.544, 4.939, 21.903], [9.286, 7.793, 19.887], [5.793, 0.016, 20.076], [7.528, 3.912, 17.92], [4.124, 3.969, 17.618], [7.655, 6.573, 18.109], [2.347, 2.781, 17.691], [0.231, 9.26, 15.2], [0.515, 3.86, 18.021], [5.794, 9.044, 21.465], [5.787, 2.543, 19.885], [3.604, 2.134, 12.354], [7.539, 4.944, 21.902], [9.25, 2.699, 17.728], [5.739, 1.432, 16.212], [0.534, 2.497, 21.843], [9.288, 3.794, 21.477], [5.898, 7.839, 17.744], [5.793, 5.264, 20.083], [4.019, 1.438, 18.179], [7.541, 6.383, 20.373], [4.031, 7.119, 18.254], [9.326, 1.07, 16.377], [2.295, 9.041, 21.466], [0.545, 6.377, 20.37], [7.414, 0.105, 16.328], [2.076, 4.072, 16.047], [2.3, 7.788, 19.881], [7.534, 2.501, 21.846], [4.048, 7.75, 21.838], [9.292, 5.267, 20.091], [2.19, 7.852, 17.766], [4.041, 1.13, 20.365], [0.564, 5.238, 16.562], [0.483, 6.544, 18.22], [5.509, 9.481, 16.702], [0.589, 1.389, 18.244], [0.55, 7.748, 21.837], [6.281, 9.016, 13.057], [2.293, 5.261, 20.08], [9.292, 9.046, 21.471], [0.388, 9.112, 17.943], [9.323, 4.217, 16.118], [0.542, 10.188, 21.896], [7.496, 5.254, 16.256], [3.992, 0.293, 16.039], [2.214, 1.421, 16.131], [2.289, 0.013, 20.077], [0.54, 1.129, 20.37], [2.29, 3.793, 21.473], [5.743, 6.367, 16.421], [5.794, 7.792, 19.881], [5.126, 0.592, 12.154], [7.169, 7.68, 13.823], [7.268, 0.252, 12.34], [3.81, 8.754, 11.999], [4.096, 9.906, 14.336], [3.884, 5.3, 15.914], [9.511, 6.975, 15.981], [8.53, 3.113, 12.653]]}, "structure_after_r2SCAN": {"cell_angstrom": [10.5, 10.5, 27.0], "elements": "O O O O O O Si O O O O Si O Si O O O O O O Si Si O O O Si O O Si Si O O Si O O O Si Si O O O Si O Si O Si O O O O O Si Si Si O O Si Si O Si O Si O Si O O O Si O O O Si O O O Hf O O O Hf Hf Hf O O O Hf Hf O O O O O O O O O O O Hf O O Hf O Hf O Hf O O Hf Hf O O Hf O O Hf Hf Hf O O O O O Hf Hf Hf O O O O O O Hf O O O Hf Hf O O Hf Hf O O O Li In O O In O Li", "tags": "10001101011011010100010001101011110100110100101110011000110110110010001012112222121121221212222111111221211221212112211222212111121221121112221211111111", "positions_angstrom": [[0.586, 5.601, 12.53], [0.661, 9.747, 8.073], [6.392, 0.08, 5.808], [7.056, 6.276, 7.698], [9.013, 1.282, 11.874], [6.534, 4.346, 9.457], [3.548, 4.322, 8.32], [2.44, 0.406, 12.263], [1.014, 5.761, 5.45], [1.718, 9.202, 10.385], [4.603, 5.158, 13.879], [2.032, 4.522, 5.749], [5.916, 5.543, 11.669], [7.784, 8.914, 9.275], [0.21, 8.219, 5.955], [8.768, 2.039, 9.366], [8.786, 9.761, 6.798], [4.024, 5.19, 9.632], [6.623, 9.384, 8.222], [3.448, 2.837, 8.967], [7.683, 5.137, 8.629], [6.058, 5.04, 13.221], [4.848, 4.446, 7.351], [6.923, 8.059, 5.873], [3.56, 4.6, 5.097], [10.169, 6.366, 9.444], [4.87, 3.184, 11.194], [0.083, 6.417, 7.862], [1.493, 10.352, 9.31], [8.781, 2.547, 7.822], [8.882, 7.952, 8.804], [2.186, 3.519, 11.866], [2.356, 9.321, 11.858], [6.646, 3.468, 13.2], [0.452, 0.403, 5.695], [10.177, 3.326, 11.299], [10.4, 6.648, 6.251], [6.131, 1.59, 6.376], [0.843, 5.21, 9.964], [9.526, 7.694, 13.213], [1.228, 3.154, 5.3], [0.929, 4.417, 11.381], [7.602, 1.926, 6.935], [0.953, 1.858, 6.261], [10.368, 7.393, 10.719], [5.069, 4.354, 5.744], [8.743, 5.617, 9.744], [7.716, 9.567, 10.666], [4.487, 2.207, 14.136], [2.431, 1.623, 6.871], [10.278, 2.245, 7.315], [4.887, 9.6, 12.801], [9.828, 1.866, 10.602], [3.51, 1.493, 8.063], [5.62, 2.829, 5.424], [5.017, 1.381, 7.529], [9.571, 8.402, 14.68], [6.104, 2.502, 14.484], [8.871, 6.285, 5.765], [5.3, 4.568, 10.488], [0.64, 1.087, 10.004], [7.275, 6.494, 6.106], [7.262, 5.831, 14.02], [0.298, 7.197, 12.24], [2.263, 4.556, 7.361], [8.531, 4.134, 7.69], [7.202, 1.254, 14.229], [10.399, 9.663, 6.628], [6.222, 5.468, 5.351], [3.064, 0.186, 8.872], [1.479, 8.211, 12.69], [7.186, 9.444, 6.687], [8.226, 9.21, 15.029], [4.104, 10.346, 21.684], [2.693, 9.708, 16.705], [9.323, 8.082, 17.666], [9.34, 2.7, 19.683], [7.6, 7.906, 21.639], [7.606, 10.349, 21.687], [5.851, 3.947, 21.267], [5.836, 2.944, 17.597], [7.603, 1.289, 20.162], [6.359, 3.764, 15.618], [7.557, 1.521, 17.979], [4.102, 2.653, 21.634], [0.773, 0.256, 16.384], [4.106, 6.534, 20.161], [9.353, 0.17, 19.873], [2.213, 6.771, 16.008], [4.101, 5.097, 21.692], [7.788, 9.296, 17.668], [2.346, 2.693, 19.682], [0.606, 5.093, 21.697], [9.348, 7.947, 19.681], [5.855, 0.17, 19.87], [7.588, 4.07, 17.738], [4.186, 4.12, 17.432], [7.721, 6.718, 17.908], [2.399, 2.912, 17.482], [0.297, 9.386, 14.981], [0.572, 4.012, 17.837], [5.856, 9.198, 21.259], [5.849, 2.697, 19.679], [3.625, 2.109, 12.264], [7.601, 5.098, 21.696], [9.31, 2.855, 17.527], [5.808, 1.567, 16.061], [0.596, 2.651, 21.637], [9.35, 3.948, 21.271], [5.959, 7.975, 17.543], [5.855, 5.418, 19.877], [4.07, 1.588, 17.982], [7.603, 6.537, 20.167], [4.085, 7.259, 18.038], [9.385, 1.227, 16.2], [2.357, 9.195, 21.26], [0.607, 6.531, 20.164], [7.475, 0.236, 16.202], [2.137, 4.218, 15.872], [2.362, 7.942, 19.675], [7.596, 2.655, 21.64], [4.11, 7.904, 21.632], [9.355, 5.421, 19.885], [2.241, 8.009, 17.556], [4.103, 1.284, 20.159], [0.616, 5.374, 16.37], [0.541, 6.698, 18.018], [5.564, 9.645, 16.569], [0.668, 1.534, 18.036], [0.612, 7.902, 21.631], [6.355, 8.976, 12.967], [2.355, 5.415, 19.874], [9.354, 9.2, 21.265], [0.429, 9.264, 17.723], [9.386, 4.339, 15.928], [0.604, 10.342, 21.69], [7.563, 5.395, 16.056], [4.056, 0.432, 15.841], [2.266, 1.566, 15.913], [2.351, 0.167, 19.871], [0.602, 1.283, 20.164], [2.352, 3.947, 21.267], [5.812, 6.496, 16.22], [5.856, 7.946, 19.675], [5.173, 0.57, 12.06], [7.459, 7.486, 12.984], [7.309, 0.254, 12.286], [3.874, 8.733, 11.891], [4.168, 9.885, 14.229], [3.928, 5.477, 15.747], [9.565, 7.098, 15.787], [8.6, 3.04, 12.655]]}, "run_times": ["melt and quench of 2 cells with the learned potential PET-MAD, 64 runs (152 atoms): 3,425 to 6,943 s each on 4 vCPUs (AMD EPYC, Intel Xeon).", "r²SCAN relaxation, 128 runs (152 atoms): 103 to 882 s each on 16 vCPUs (AMD EPYC, Intel Xeon).", "HSE06 single point, 4 runs (152 atoms): 341 to 690 s each on 16 vCPUs (AMD EPYC, Intel Xeon)."]}